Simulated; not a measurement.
{"formula": "HoPdSn", "space_group": "Pnma", "property": "electron–phonon coupling and superconductivity", "method": {"name": "Harmonic phonons and their coupling to the electrons by linear response in r²SCAN, without spin–orbit coupling, and then the isotropic Eliashberg equations, with an assumed μ* of 0.13, the conventional value (arXiv:cond-mat/9604124), which we take at the phonons' root mean square energy", "program": "our DFT code", "known_error": "In our tests on 39 superconductors it gave 0.3 to 5.5 times the measured transition temperature, and typically 1.3 times, on 20 its λ was typically 1.5 times the value inferred from experiment, and a few metals that hardly superconduct, or don't, got transitions of up to 12 K, but no crystal in those tests has 4f moments."}, "notes": ["The mesh of phonons stands for a supercell 12 Å wide. The electrons' smearing of 0.4 eV, with which the phonons were calculated, can hide a weak charge-density wave. For the sums over the Fermi surface, the phonons and their coupling were interpolated onto a much denser mesh.", "With an eighth of the points on the mesh for the Fermi surface, λ comes out within 1%, and the transition within 0.1 K. The full mesh's density of states is within 3% of the converged one. The phonons' own mesh wasn't refined. At q = (0, 0, 0.5), q = (0, 0.5, 0.5), q = (0.5, 0, 0.5) and q = (0.5, 0.5, 0.5) in the reciprocal axes of the cell that is given, where a distortion would double the primitive cell, the phonons are merely interpolated, so an instability there could be missed.", "The 4f moments of Ho, which would break the pairs and could remove any transition, are left out.", "Our own script gets the gap at 0 K, which is Δ and not 2Δ, from the isotropic transition by Mitrović's fit, the coherence length from that gap, and the penetration depth from λ and the plasma energy, as means over directions for a crystal without defects.", "The remaining notes are on the crystal's structure and ground state.", "A real form can lie above another if it is made at high pressure or temperature. DFT can also misrank two forms, as r²SCAN puts rutile above anatase, and hcp Co above bcc.", "Ho is calculated as trivalent, with its 4f electrons held in the core, so their moment and levels are left out. Its PAW file is pslibrary's, regenerated with an added f projector that was set by agreement with VASP.", "The ground state's values with spin–orbit coupling are our DFT code's without it, plus the changes that VASP finds in r²SCAN, since our DFT code can't add it with our PAW files that hold 4f electrons in the core."], "caution": "Some of these results are doubtful; see the notes after them.", "values": {"electron_phonon_coupling_lambda": 0.45, "lambda_by_the_element_that_moves": {"Ho": 0.19, "Pd": 0.14, "Sn": 0.12}, "three_lowest_branches_share_of_lambda_percent": 19, "most_strongly_coupled_share_of_the_zone_that_gives_half_of_lambda_percent": 45, "superconducting_temperature_without_4f_moments_K": 0.39, "superconducting_temperature_at_other_mu_star_without_4f_moments_K": {"0.10": 0.76, "0.16": 0.17}, "superconducting_temperature_anisotropic_without_4f_moments_K": 0.43, "superconducting_temperature_by_mcmillans_formula_without_4f_moments_K": 0.44, "superconducting_temperature_by_allen_and_dynes_formula_without_4f_moments_K": 0.45, "superconducting_gap_without_4f_moments_meV": 0.059, "london_penetration_depth_without_4f_moments_nm": 61, "coherence_length_without_4f_moments_nm": 1300, "sommerfeld_coefficient_with_phonon_enhancement_mJ_per_K2_per_mol_of_formula_units": 4.2, "states_of_both_spins_at_fermi_level_per_eV_per_atom": 0.41, "plasma_energy_eV": 3.9, "root_mean_square_fermi_speed_1e6_m_per_s": 0.55, "coupling_weighted_logarithmic_mean_phonon_energy_meV": 9.3, "coupling_weighted_root_mean_square_phonon_energy_meV": 11, "lambda_times_mean_square_phonon_energy_meV2": 54, "phonon_energy_below_which_half_of_lambda_lies_meV": 9.3, "highest_phonon_energy_meV": 25}, "structure": {"cell": {"a": 7.153, "b": 4.606, "c": 7.899}, "sites": [["Ho", "4c", -0.0093, 0.25, 0.2077], ["Pd", "4c", 0.2035, 0.25, 0.5829], ["Sn", "4c", 0.3032, 0.25, 0.9117]], "relaxed_in": "r²SCAN", "starting_structure": "a measured one from the Crystallography Open Database"}, "ground_state": {"method": "r²SCAN", "program": "our DFT code", "energy_above_hull_meV_per_atom": 10, "magnetic_order_without_4f_moments": "none"}, "notes_on_the_results": {"notes": ["The anisotropic transition temperature is from equations that let the gap vary over the Fermi surface, and follow the density of states away from the Fermi level. At a quarter of that temperature, the middle 90% of the states at the Fermi level have gaps of 0.048 to 0.079 meV, a spread of 51% of their mean. With a transition under 1 K, that spread is unsure, and isn't among the values.", "The remaining notes are on the crystal's structure and ground state.", "The crystal lies 10 meV per atom above another structure of this formula, one built by analogy with a form of HoPtSn, in space group P-62m."]}, "run_times": {"this_property": ["Our DFT code, r²SCAN single point (12 atoms, 54 k-points): 24 s on 4 vCPUs (Intel Xeon).", "Our DFT code, r²SCAN single point (12 atoms, 350 k-points): 15 s on 16 vCPUs (Intel Xeon).", "Our DFT code, r²SCAN relaxation (12 atoms, 144 k-points, 2 steps): 12 s on 16 vCPUs (Intel Xeon).", "Our DFT code, r²SCAN DFPT electron–phonon coupling with its ground state, Boltzmann resistivity and Eliashberg equations (12 atoms, 216 k-points, 8-point q-mesh, 4,096-point fine k- and q-mesh): 93 min on 60 vCPUs (Intel Xeon).", "Together these used 94 vCPU-hours."]}}